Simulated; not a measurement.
{"formula": "FeGa3", "space_group": "P4_2/mnm", "property": "sound speeds, the Debye temperature, and rough estimates of the thermal conductivity", "method": {"name": "Christoffel's equation for sound, starting from the crystal as relaxed in rVV10", "program": "VASP 6.6.1", "run_in": "rVV10", "by_quantity": ["Debye temperature, longitudinal speed of sound, transverse speed of sound: rVV10, from the elastic constants"], "in_general": "The elastic constants, from strained cells in the ground state's own method, give the speeds and the Debye temperature. Cahill's model gives the conductivity of a glass, and Slack's formula a rough one for the crystal, with no scattering calculated and the anharmonicity guessed from Poisson's ratio. In our test on 51 measured crystals, with r²SCAN's elastic constants, Slack's was typically off by a factor of 2.6, either way. The ground state's own program gives the stresses. Our own scripts fit the elastic constants to them, and apply the published formulas."}, "values": {"longitudinal_sound_speed_of_a_polycrystal_in_km/s": 5.17, "shear_sound_speed_of_a_polycrystal_in_km/s": 3.04, "Debye_mean_of_the_sound_speeds_in_km/s": 3.35, "highest_sound_speed_in_any_direction_in_km/s": 5.43, "lowest_sound_speed_in_any_direction_in_km/s": 2.52, "acoustic_impedance_of_a_polycrystal_in_MRayl": 34.4, "Debye_temperature_from_the_elastic_constants_in_K": 391, "least_lattice_thermal_conductivity_at_300_K_by_Cahill's_model_in_W/(m_K)": 0.87, "lattice_thermal_conductivity_at_300_K_by_Slack's_formula_in_W/(m_K)": 8.3}, "structure": {"cell": {"a": 6.314, "c": 6.628}, "sites": [["Fe", "4f", 0.1572, 0.1572, 0], ["Ga", "4c", 0, 0.5, 0], ["Ga", "8j", 0.3446, 0.3446, 0.2636]], "relaxed_in": "rVV10", "starting_structure": "a measured one from the Crystallography Open Database"}, "notes_on_the_results": {"notes": ["Sound, from the elastic constants by VASP's rVV10: in a polycrystal 5.17 km/s lengthwise and 3.04 in shear, from a bulk modulus of 95.9 GPa, a shear modulus of 61.4 GPa and a density of 6.66 g/cm³. Its acoustic impedance is 34.4 MRayl.", "The three waves' speeds in km/s are 5.10, 3.33 and 3.33 along a; 4.46, 3.33 and 3.33 along c. Over all directions they range from 2.52 to 5.43.", "Debye temperature: 391 K, from a mean speed of 3.35 km/s, which is over the single crystal's directions and weights the slowest waves most.", "Cahill's model gives 0.87 W/(m K) at 300 K for the conductivity that its lattice would have as a glass, which is roughly the least that it could have.", "Slack's formula gives 8.3 W/(m K) at 300 K, for 16 atoms in the primitive cell and a Grüneisen parameter of 1.44, which is only guessed from Poisson's ratio, 0.24. No scattering of phonons was calculated."]}, "run_times": {"this_calculation": ["The learned potential PET-OMat, finite-difference Hessian to precondition DFT's relaxation, 4 runs (16 atoms): 9 s each on 4 vCPUs (AMD EPYC), summing to 36 s.", "VASP, rVV10 relaxation in a fixed cell for the elastic constants, 4 runs (16 atoms, 200 k-points): from 5.2 min to 12 min (both of those: 3 steps) on 32 vCPUs, summing to 34 min.", "Together these used 18 vCPU-hours."]}}